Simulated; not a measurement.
{"formula": "RbSb(CO3)2", "space_group": "C2/c", "property": "band gap", "method": {"name": "HSE06, without phonons or spin–orbit coupling, but for the values that name the coupling", "program": "dft", "known_error": "In our tests on crystals other than halides to which it gave 4 to 6 eV, HSE06 missed 14 measured band gaps by 0.4 eV on average, nearly always too narrow, and 28 edges of absorption by as much, either way."}, "notes": ["The change that spin–orbit coupling makes to the gap is from HSE06 made self-consistent with it.", "Coordinates of k are in the reciprocal axes of the conventional cell."], "values": {"band_gap_eV": 5.78, "gap_type": "indirect", "valence_top_at": "zone-boundary point k = (1, 0, −0.5)", "conduction_bottom_at": "zone-boundary point k = (0.5, 0.5, 0)", "least_direct_gap_eV": 5.88, "least_direct_gap_at": "zone-boundary point k = (0, 1, 0)", "band_gap_with_spin_orbit_eV": 5.72, "least_direct_gap_with_spin_orbit_eV": 5.81}, "structure": {"cell": {"a": 9.204, "b": 10.148, "c": 7.465, "beta": 115}, "sites": [["Rb", "4e", 0, 0.1292, 0.25], ["Sb", "4e", 0, 0.5712, 0.25], ["C", "8f", 0.2155, 0.3918, 0.2818], ["O", "8f", 0.0719, 0.4076, 0.1278], ["O", "8f", 0.1986, 0.2044, 0.6991], ["O", "8f", 0.246, 0.4885, 0.4082]], "relaxed_in": "r²SCAN", "starting_structure": "a calculated one from the Alexandria database"}, "ground_state": {"method": "r²SCAN", "program": "dft", "energy_above_hull_meV_per_atom": 18, "band_gap_eV": 4.84, "band_gap_with_spin_orbit_eV": 4.78, "magnetic_order": "none"}, "run_times": {"this_property": ["HSE06 single point with band energies, 2 runs (20 atoms): 15 s (12 k-points, bands at 1 k-point) and 21 s (18 k-points, bands at 5 k-points) on 16 vCPUs (Intel Xeon).", "HSE06+SOC single point with band energies (20 atoms, 12 k-points, bands at 1 k-point): 71 s on 16 vCPUs (Intel Xeon).", "Together these used 29 vCPU-minutes."]}}